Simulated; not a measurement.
{"formula": "La3Pd4Al4", "space_group": "Immm", "property": "plasma frequency and Fermi velocity", "method": {"name": "r²SCAN", "program": "The DFT code and BoltzTraP2 26.3.1", "known_error": "In our tests on 28 metals, its plasma frequencies missed the measured ones by 13% in the median and were mostly too high, most of all in the magnets Fe and FeSn, at 1.7 and 2.6 times the measured."}, "notes": ["BoltzTraP2 interpolated the bands from 454 irreducible k-points. The sums over the Fermi surface are at 300 K, without spin–orbit coupling. The plasma frequency is Drude's, unscreened. All electrons are taken to have one mean free path λ, which isn't calculated. Correlations that make electrons heavier are left out."], "structure": {"cell": {"a": 4.27, "b": 7.388, "c": 14.422}, "sites": [["La", "2a", 0, 0, 0], ["La", "4j", 0.5, 0, 0.3814], ["Pd", "4h", 0, 0.2154, 0.5], ["Pd", "4i", 0, 0, 0.2183], ["Al", "8l", 0, 0.3073, 0.3185]], "relaxed_in": "r²SCAN", "starting_structure": "a calculated one from the Alexandria database"}, "values": {"plasma_frequency_eV": 3.5, "rms_fermi_velocity_1e5_m_per_s": 4.73, "resistivity_times_mean_free_path_1e-16_ohm_m2": 20.0, "lowest_plasma_frequency_eV": 3.24, "highest_plasma_frequency_eV": 3.93, "resistivity_times_mean_free_path_along_best_axis_1e-16_ohm_m2": 16.4, "resistivity_times_mean_free_path_along_worst_axis_1e-16_ohm_m2": 22.5}, "ground_state": {"method": "r²SCAN", "program": "dft", "energy_above_hull_meV_per_atom": 0, "magnetic_order": "none"}, "notes_on_the_results": {"notes": ["The plasma frequency is 3.93 eV along a, 3.28 along b and 3.24 along c, with a root mean square of 3.50. On their own k-mesh, these sums have 0.43 states per eV and atom at the Fermi level.", "The resistivity times λ is 16.4 × 10⁻¹⁶ Ω m² along a, 22.3 along c and 22.5 along b, with a harmonic mean of 20.0."]}, "run_times": {"this_property": ["r²SCAN single point with band energies, 5 runs (11 atoms, 192 k-points): from 14 s (bands at 77 k-points) to 22 s (bands at 320 k-points) on 16 vCPUs (AMD EPYC), summing to 87 s.", "BoltzTraP2, band interpolation and Boltzmann transport, 3 runs (11 atoms, 7 bands): from 4 s (77 irreducible k-points) to 6 s (454 irreducible k-points) on 4 vCPUs (AMD EPYC), summing to 15 s.", "Together these used 24 vCPU-minutes."]}}